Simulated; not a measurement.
{"formula": "LaAgAl6", "space_group": "P4/mmm", "property": "orbital make-up of the electronic states", "method": {"name": "r²SCAN, with Löwdin's projections of the states", "program": "our DFT code", "known_error": "In our tests on 61 crystals, our DFT code and VASP agreed within 0.05 eV on a centre and 1 point on a share nine times in ten, but another choice of orbitals often changes a share by 10 to 60% of itself, and typically moves a centre by 0.1 eV, or by 0.3 for an early metal's d and 0.7 for a metal's p."}, "notes": ["Our DFT code projects the states on free atoms' orbitals, made orthogonal by Löwdin's method, and our own script averages over energy, so counts and shares are approximate.", "A shell's centre is the mean energy of the middle 80% of its filled states, over all its element's atoms, and its marks are the means around their 10% and 90% points. Its count includes its share of the bonds, so a formally empty shell has one too.", "Energies are from the Fermi level, and states are counted down to −12 eV, or −17 for La 5d and Al 3p. A shell may have gaps between its marks, so its centre is a mean and needn't be a level. Weight in a distant band can pull a mark far out, and the centre too.", "Densities of states are of both spins, and are converged to about 5%, except beside narrow peaks and in dips. Those at the Fermi level are averaged over about 0.1 eV, so beside a steep edge they take in its tail.", "The rest of the states lies in shells that aren't named, such as most elements' outer s, or in no orbital, as between the atoms. Most metals' empty p shells aren't projected on, so their neighbours' counts and shares take in part of that weight.", "The d shell of La is wide enough to take in part of the neighbours' states, so its weight in the filled states and at the Fermi level can be too high.", "The f shell of La is empty in the free atom, so its count is mixed in from other states, and its weight in the filled states and at the Fermi level depends much on the projection."], "structure": {"cell": {"a": 4.469, "c": 8.15}, "sites": [["La", "1a", 0, 0, 0], ["Ag", "1b", 0, 0, 0.5], ["Al", "2h", 0.5, 0.5, 0.1538], ["Al", "4i", 0, 0.5, 0.3283]], "relaxed_in": "r²SCAN", "starting_structure": "a calculated one from the Alexandria database"}, "values": {"filled_shells": {"La 5d": {"electrons_per_atom": 2.2, "centre_eV": -2.67, "lower_mark_eV": -6.5, "upper_mark_eV": -0.7}, "La 4f": {"electrons_per_atom": 0.2, "centre_eV": -1.35, "lower_mark_eV": -4.1, "upper_mark_eV": -0.1}, "Ag 4d": {"electrons_per_atom": 9.7, "centre_eV": -6.64, "lower_mark_eV": -7.4, "upper_mark_eV": -5.5}, "Al 3p": {"electrons_per_atom": 2.2, "centre_eV": -3.5, "lower_mark_eV": -7.4, "upper_mark_eV": -1.1}}, "states_at_the_fermi_level_per_eV_per_atom": 0.25, "mean_states_per_eV_per_atom_in_ranges_from_the_fermi_level": {"−1.5 to 0 eV": 0.28, "−0.3 to 0 eV": 0.26, "0 to 0.3 eV": 0.24, "0 to 1.5 eV": 0.55}, "shares_at_the_fermi_level_percent": {"Al 3p": 49, "La 5d": 14, "La 4f": 7, "Ag 4d": 2, "the rest": 27}, "states_at_the_fermi_level_per_eV_per_atom_of_its_element": {"La 5d": 0.29, "La 4f": 0.15, "Ag 4d": 0.043, "Al 3p": 0.17}}, "ground_state": {"method": "r²SCAN", "program": "our DFT code", "energy_above_hull_meV_per_atom": 31, "magnetic_order": "none"}, "notes_on_the_results": {"notes": ["Within 1.5 eV of the Fermi level the density of states, per eV and atom and averaged over about 0.1 eV, is highest (0.93) at the upper end of that range. Within 1.5 eV of the Fermi level it is lowest (0.21) at −0.40 eV."]}, "run_times": {"this_property": ["Our DFT code, r²SCAN single point with density of states (8 atoms, 320 k-points, 1,800-point k-mesh for the density of states): 8 s on 16 vCPUs (AMD EPYC)."]}}